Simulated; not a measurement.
{"formula": "NiV2F12", "space_group": "P-1", "property": "dielectric response", "method": {"name": "r²SCAN+U+rVV10 (U = 2.4 eV on Ni and 1 eV on V) finite displacements for the vibrations and the Born charges, by forces and Berry phases, and HSE06 perturbation theory for the electronic permittivity, at 0 K, in its magnetic order", "program": "dft", "known_error": "In our tests of this method on magnetic insulators in which HSE06 gave a value, most of them with a U, the electronic permittivity was typically 5% from the measured one (12 crystals, whose mean errors reached 10%), and the static one typically 7% (15, many measured at room temperature, whose mean errors reached 21%), but no tested crystal was made of layers or chains."}, "notes": ["Perturbation theory here doesn't take r²SCAN with spin, so the electronic permittivity is HSE06's, on the same structure.", "The indices and the reflectance, at normal incidence, hold well below the gap and above the vibrations, and the polarisability is by Clausius and Mossotti's relation. A single permittivity is a mean over directions, and the single index and the reflectance follow from the mean electronic permittivity. The principal indices are listed lowest first, and the birefringence is their spread.", "Tensors have x along a and y in the plane of a and b, and a Born tensor is that of the atom at its site's listed position, with a row for each direction of the field. An element's sites are numbered in the structure's order.", "The listed frequencies are harmonic, at Γ and transverse, with each degenerate set given once. Stability away from Γ wasn't calculated.", "The remaining notes are on the crystal's structure and ground state.", "In our tests on five chlorides and bromides, the gap in r²SCAN with a U was up to 1.5 eV too narrow. We have tested no fluoride, whose gap may be several eV too narrow.", "r²SCAN+U+rVV10 can choose the wrong magnetic order, or give one to a crystal that really has none."], "caution": "The crystal's structure or ground state is in some doubt; see the notes after the results.", "values": {"static_permittivity": 5.61, "electronic_permittivity": 2.7, "ionic_permittivity": 2.91, "refractive_index": 1.64, "principal_refractive_indices": [1.631, 1.646, 1.656], "birefringence": 0.024, "reflectance_below_the_gap": 0.059, "electronic_polarisability_Å3_per_formula_unit": 15.4, "static_permittivity_tensor": [[5.88, -0.06, 0.19], [-0.06, 6.01, -0.02], [0.19, -0.02, 4.96]], "electronic_permittivity_tensor": [[2.71, -0.01, 0.02], [-0.01, 2.74, 0], [0.02, 0, 2.67]], "born_charges_e": [{"site": "Ni", "mean": 2.38, "tensor": [[2.35, -0.13, -0.32], [0.06, 2.66, -0.07], [0.3, -0.08, 2.13]]}, {"site": "V", "mean": 4.98, "tensor": [[5.06, 0.07, 0.36], [-0.13, 4.96, 0.07], [-0.19, 0.07, 4.93]]}, {"site": "F1", "mean": -0.92, "tensor": [[-0.76, 0.2, -0.54], [0.22, -0.55, 0.33], [-0.61, 0.39, -1.46]]}, {"site": "F2", "mean": -1.17, "tensor": [[-0.7, 0.29, 0.21], [0.32, -1.78, -0.9], [0.2, -0.75, -1.04]]}, {"site": "F3", "mean": -1.19, "tensor": [[-1.7, -0.77, 0.57], [-0.73, -1.02, 0.4], [0.47, 0.32, -0.84]]}, {"site": "F4", "mean": -0.85, "tensor": [[-1.27, -0.61, 0.08], [-0.58, -0.84, 0.06], [0.24, 0.16, -0.43]]}, {"site": "F5", "mean": -1.15, "tensor": [[-1.17, 0.48, -0.76], [0.44, -0.87, 0.54], [-0.59, 0.46, -1.4]]}, {"site": "F6", "mean": -0.89, "tensor": [[-0.63, 0.4, 0.23], [0.41, -1.23, -0.45], [0.34, -0.62, -0.81]]}], "infrared_active_frequencies_cm-1": [99, 108, 113, 179, 184, 198, 229, 244, 270, 298, 305, 323, 352, 368, 377, 485, 493, 589, 729, 732, 742], "permittivity_that_each_adds": [0.02, 0.01, 0.02, 0.03, 0.06, 0.19, 0.27, 0.27, 0.19, 0.24, 0.13, 0.01, 0.05, 0.1, 0.05, 0.26, 0.25, 0.31, 0.17, 0.18, 0.1], "other_optical_frequencies_cm-1": [88, 97, 107, 128, 138, 169, 194, 207, 236, 299, 312, 327, 339, 354, 369, 464, 472, 651, 726, 735, 796], "highest_polar_longitudinal_frequency_cm-1": 824}, "structure": {"cell": {"a": 4.797, "b": 5.169, "c": 8.438, "alpha": 74.38, "beta": 89.78, "gamma": 62.85}, "sites": [["Ni", "1a", 0, 0, 0], ["V", "2i", 0.2608, 0.5115, 0.7359], ["F", "2i", 0.0232, 0.2707, 0.4344], ["F", "2i", 0.0032, 0.7342, 0.8672], ["F", "2i", 0.0698, 0.2659, 0.802], ["F", "2i", 0.438, 0.7404, 0.7078], ["F", "2i", 0.4629, 0.7383, 0.066], ["F", "2i", 0.4816, 0.7331, 0.3627]], "relaxed_in": "r²SCAN+U+rVV10 (U = 2.4 eV on Ni and 1 eV on V)", "starting_structure": "a guess, made by putting other elements into another crystal's structure, and relaxing or resizing it with learned potentials"}, "ground_state": {"method": "r²SCAN+U+rVV10", "program": "dft", "energy_above_hull_meV_per_atom": 0, "magnetic_order": "ferromagnetic", "kind_of_order_is_decided_in_this_method": false}, "notes_on_the_results": {"notes": ["Light that passes straight through the layers has indices of 1.644 and 1.656, which differ by 0.011.", "For a field straight across the layers the static permittivity is 4.96. Of the 2.91 that the ions add to the mean permittivity, 0.31 comes from the vibration at 589 cm⁻¹ (kinetic energy 80% F and 19% V), 0.27 from that at 244 cm⁻¹ (53% F, 35% Ni and 12% V) and 0.27 from that at 229 cm⁻¹ (49% F and 44% Ni). The lowest vibration that adds 0.1 or more is at 198 cm⁻¹ (71% F and 29% Ni), and adds 0.19. The polar vibrations' mean frequency, weighted by what each adds and taken over inverse squares, is 316 cm⁻¹. That leaves out those under 184 cm⁻¹, which together add only 0.08.", "The lowest optical vibration's kinetic energy is 77% F and 23% V, and the highest one's 67% F and 33% V.", "The structure's symmetry forbids piezoelectricity.", "For comparison, the crystal was relaxed again and calculated wholly in PBEsol, with a U of 6.2 eV on Ni and 2.4 eV on V, without dispersion forces. Its volume there is 18.3% larger. Its gap on the k-mesh is then 3.08 eV. That gives a mean electronic permittivity of 2.55 and a static one of 5.01, with the lowest vibration at 56 cm⁻¹. That relaxation, and any run in PBEsol with phonons or Berry phases, count in this record's times, but not in its values.", "The remaining notes are on the crystal's structure and ground state.", "The magnetic order is undecided, since the lowest states are too close to rank with confidence."]}, "run_times": {"this_property": ["r²SCAN+U+rVV10 finite-difference Γ-point phonons with their ground state (15 atoms, 90 k-points, spin-polarised): 6.2 min on 16 vCPUs (AMD EPYC).", "r²SCAN+U+rVV10 single point with Berry-phase polarisation, 46 runs (15 atoms, 144 k-points, spin-polarised): 14 to 28 s each on 16 vCPUs (AMD EPYC), summing to 18 min.", "HSE06 single point (15 atoms, 24 k-points, spin-polarised): 21 s on 16 vCPUs (AMD EPYC).", "HSE06 DFPT permittivity and Born charges with their ground state (15 atoms, 24 k-points, further k-points of its own for the field's response, spin-polarised): 5.1 min on 16 vCPUs (AMD EPYC).", "PBEsol+U single point (15 atoms, 60 k-points, spin-polarised): 16 s on 4 vCPUs (AMD EPYC).", "PBEsol+U relaxation, 3 runs (15 atoms, spin-polarised): from 8 s (60 k-points, 2 steps) to 19 s (196 k-points, 2 steps) on 16 vCPUs (AMD EPYC), summing to 44 s.", "PBEsol+U single point with band energies, 2 runs (15 atoms, 196 k-points, spin-polarised): 17 s (bands at 23 k-points) and 29 s (bands at 133 k-points) on 16 vCPUs (AMD EPYC).", "PBEsol+U DFPT Γ-point phonons, permittivity and Born charges with their ground state (15 atoms, 60 k-points, further k-points of its own for the field's response, spin-polarised): 1.8 min on 16 vCPUs (AMD EPYC).", "Together these used 8.7 vCPU-hours."]}}